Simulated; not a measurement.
{"material": "amorphous Al₀.₆Sm₀.₄O₁.₅ on GaN", "family": "amorphous insulators on GaN and silicon carbide", "design": {"channel": "GaN", "host": "Al", "guest": "Sm", "share": 0.4, "nitrogen": 0}, "what": "one cell of amorphous Al₀.₆Sm₀.₄O₁.₅", "formula": "Al26Sm18O66", "method": "Quenched from the melt with the learned potential PET-MAD, which also gave the vibrations, and relaxed with its cell in r²SCAN (our DFT code). The gap with vibrations is from one snapshot, so its difference from the gap at rest is noisy. A gap is at Γ. It passes over one filled level for every 20 anions, and up to as many empty ones that are spread over fewer than ten atoms. The optical permittivity is from r²SCAN in VASP.", "check_against_measurements": {"summary": "Barriers for holes were compared with 18 photoemission values from three groups, mostly of simple oxides on GaN. A change of insulator within one group's values was 0.63 eV off, against 1.03 eV for predicting no change, but among the metal oxides alone it was hardly better than predicting no change. Barriers for electrons failed the same check (1.6 eV off, no better than no change), and oxynitrides, the interface's own dipole and the other properties are unchecked.", "properties": {"barrier for holes": {"bar": "missed, with an error in a change of 0.63 eV, where 0.5 was allowed and predicting no change gives 1.03", "least_change_taken_as_resolved": "0.65 eV"}}, "failed": {"barrier for electrons": "an error in a change of 1.63 eV, against a bar of 0.50 and 1.60 for predicting no change"}}, "known_limit": "Against 12 measured cases on GaN and SiC, ten of this method's conduction edges were within about 0.8 eV, as often high as low. MgO's was about 3 eV too low, and that of an oxide of Al and Ti 1.5 eV too high. So a change in the barrier for electrons between insulators was no better than predicting none. Where our DFT code holds a lanthanide's 4f shell in the core, it uses pslibrary's PAW files with an added f projector. That projector was set by agreement with VASP, so a repeat in VASP isn't wholly independent.", "caveats": ["The learned potential treated Sm as Y. DFT has Sm with its 4f shell in the core, so the edges leave out any 4f levels.", "By our own rule, a cell is partly crystallised if its cations' strongest Bragg peak is over half a perfect crystal's. Glassy ones have 0.15 to 0.4 of it, and some lie between.", "The hybrid's gaps of these glasses can miss those of real films by about 2 eV either way. Silica's is 9.9 eV against a measured 8.9 (Afanas'ev and Stesmans, 2000), and MgO's barriers on GaN are 2.3 eV for holes and 0.1 for electrons, against a measured 1.2 and 2.8 (Supardan and colleagues, 2019)."], "quench_ps": 14.1, "partly_crystallised": false, "density_g_cm3": 4.914, "optical_permittivity_zz": 3.232, "gap_ev": {"r2scan": 4.122, "hse06": 5.123, "dielectric_dependent_pbe0": 6.42, "dielectric_dependent_pbe0_with_vibrations": 5.809}, "cations": {"Al": {"anions_around": 4.154, "median_bond_angstrom": 1.777}, "Sm": {"anions_around": 6.5, "median_bond_angstrom": 2.371}}, "largest_force_left_ev_angstrom": 0.037, "structure_from_learned_potential": {"lattice_angstrom": [[11.306, 0.0, 0.0], [0.0, 11.306, 0.0], [0.0, 0.0, 11.306]], "sites_fractional": [["Al", 0.5428, 0.776, 0.974], ["O", 0.312, 0.7641, 0.8092], ["O", 0.1651, 0.4025, 0.3462], ["Sm", 0.617, 0.5781, 0.3098], ["O", 0.727, 0.28, 0.4028], ["Sm", 0.9512, 0.6691, 0.5707], ["O", 0.7996, 0.0195, 0.4811], ["O", 0.3316, 0.6013, 0.4145], ["Sm", 0.9034, 0.8956, 0.3647], ["O", 0.9518, 0.3344, 0.2898], ["O", 0.5286, 0.4213, 0.3691], ["O", 0.8485, 0.6087, 0.738], ["O", 0.7377, 0.8189, 0.6309], ["Sm", 0.9192, 0.4068, 0.1027], ["O", 0.7505, 0.0874, 0.8994], ["Al", 0.1759, 0.0885, 0.1014], ["Sm", 0.5793, 0.2836, 0.2534], ["Sm", 0.1937, 0.2255, 0.5865], ["Sm", 0.1495, 0.3632, 0.9051], ["O", 0.6408, 0.028, 0.6756], ["Al", 0.8793, 0.648, 0.2564], ["O", 0.6888, 0.7406, 0.0181], ["O", 0.3707, 0.4037, 0.9732], ["Sm", 0.6746, 0.5412, 0.0058], ["O", 0.0016, 0.5574, 0.25], ["Al", 0.606, 0.393, 0.7516], ["O", 0.8843, 0.8915, 0.9603], ["Al", 0.3688, 0.2639, 0.0438], ["O", 0.8802, 0.4678, 0.4764], ["Sm", 0.7837, 0.9352, 0.7895], ["O", 0.0841, 0.5598, 0.4843], ["O", 0.4977, 0.1081, 0.2841], ["Sm", 0.1186, 0.625, 0.099], ["Al", 0.42, 0.5099, 0.078], ["Al", 0.8333, 0.2383, 0.3002], ["O", 0.2894, 0.0143, 0.2021], ["Al", 0.8928, 0.1124, 0.5667], ["Al", 0.3336, 0.6656, 0.27], ["O", 0.1196, 0.418, 0.0972], ["O", 0.1974, 0.0061, 0.6392], ["O", 0.8074, 0.4348, 0.9287], ["O", 0.9973, 0.8576, 0.5305], ["Al", 0.1634, 0.7176, 0.8356], ["O", 0.0405, 0.0158, 0.08], ["O", 0.0866, 0.9652, 0.3305], ["Al", 0.2207, 0.0488, 0.8135], ["Al", 0.2207, 0.4998, 0.4558], ["O", 0.2002, 0.565, 0.8708], ["O", 0.905, 0.1015, 0.2803], ["O", 0.4478, 0.6212, 0.6468], ["Al", 0.6797, 0.9426, 0.5487], ["Al", 0.0487, 0.116, 0.3394], ["O", 0.4151, 0.8996, 0.6106], ["Al", 0.2172, 0.8981, 0.2881], ["O", 0.8388, 0.2474, 0.622], ["O", 0.7351, 0.9375, 0.1667], ["Al", 0.9158, 0.5217, 0.8484], ["O", 0.311, 0.8792, 0.4098], ["O", 0.2163, 0.7579, 0.2269], ["O", 0.3578, 0.2797, 0.207], ["O", 0.2446, 0.016, 0.9754], ["Sm", 0.5569, 0.9277, 0.2462], ["Al", 0.0055, 0.4589, 0.3765], ["O", 0.5517, 0.8001, 0.8195], ["O", 0.5534, 0.4547, 0.1341], ["O", 0.4788, 0.32, 0.701], ["Sm", 0.8519, 0.0927, 0.0722], ["O", 0.155, 0.1824, 0.2477], ["Al", 0.1928, 0.3332, 0.2074], ["Al", 0.3972, 0.0091, 0.984], ["O", 0.4806, 0.7246, 0.2741], ["O", 0.6667, 0.2871, 0.8365], ["O", 0.6032, 0.6276, 0.4872], ["O", 0.9273, 0.0226, 0.69], ["O", 0.7559, 0.2514, 0.1644], ["Al", 0.0445, 0.9094, 0.9652], ["O", 0.9136, 0.7736, 0.1743], ["Al", 0.4201, 0.8617, 0.7583], ["Al", 0.8049, 0.8266, 0.0788], ["O", 0.4832, 0.8982, 0.0477], ["Al", 0.0551, 0.9138, 0.6692], ["O", 0.9982, 0.3995, 0.7932], ["Al", 0.7815, 0.3616, 0.529], ["O", 0.2783, 0.3992, 0.5591], ["O", 0.9536, 0.2432, 0.9945], ["O", 0.4623, 0.152, 0.9952], ["O", 0.3057, 0.1214, 0.4529], ["Sm", 0.8539, 0.2585, 0.8274], ["O", 0.771, 0.557, 0.1874], ["O", 0.4718, 0.637, 0.9986], ["Sm", 0.4538, 0.7527, 0.487], ["O", 0.0709, 0.7567, 0.7173], ["O", 0.5909, 0.8924, 0.4316], ["O", 0.2196, 0.2273, 0.0387], ["O", 0.119, 0.7754, 0.9739], ["Sm", 0.663, 0.6461, 0.6737], ["O", 0.5889, 0.5284, 0.8248], ["O", 0.0904, 0.9617, 0.8252], ["Al", 0.3427, 0.1357, 0.2956], ["O", 0.9715, 0.5709, 0.9852], ["O", 0.8462, 0.7096, 0.3931], ["Al", 0.3072, 0.9786, 0.5284], ["O", 0.3066, 0.5537, 0.1677], ["O", 0.393, 0.0051, 0.8208], ["O", 0.6712, 0.4356, 0.6166], ["Sm", 0.4699, 0.4514, 0.5433], ["O", 0.2061, 0.2029, 0.7797], ["Sm", 0.3899, 0.5802, 0.8213], ["Sm", 0.5544, 0.145, 0.7974], ["O", 0.0283, 0.1583, 0.4899]]}, "structure_after_r2scan": {"lattice_angstrom": [[11.74, -0.125, 0.022], [-0.125, 11.297, 0.1], [0.022, 0.1, 11.377]], "sites_fractional": [["Al", 0.5411, 0.7811, 0.9715], ["O", 0.3098, 0.7664, 0.8089], ["O", 0.164, 0.3968, 0.3488], ["Sm", 0.6204, 0.5861, 0.3055], ["O", 0.7337, 0.2806, 0.4012], ["Sm", 0.9597, 0.658, 0.575], ["O", 0.7998, 0.022, 0.4824], ["O", 0.3323, 0.5988, 0.4103], ["Sm", 0.8975, 0.8897, 0.3687], ["O", 0.953, 0.3323, 0.2969], ["O", 0.5386, 0.4194, 0.3672], ["O", 0.8487, 0.6223, 0.7471], ["O", 0.7301, 0.8248, 0.6242], ["Sm", 0.9198, 0.4083, 0.1063], ["O", 0.7505, 0.0872, 0.8965], ["Al", 0.1743, 0.0877, 0.1028], ["Sm", 0.5889, 0.2832, 0.2489], ["Sm", 0.1861, 0.2239, 0.5833], ["Sm", 0.1356, 0.3625, 0.9058], ["O", 0.6453, 0.0326, 0.6737], ["Al", 0.8793, 0.642, 0.2567], ["O", 0.6848, 0.7496, 0.0128], ["O", 0.3745, 0.4058, 0.9789], ["Sm", 0.6745, 0.5418, 0.9989], ["O", 0.0007, 0.5582, 0.2534], ["Al", 0.6085, 0.3905, 0.7506], ["O", 0.8873, 0.8912, 0.9634], ["Al", 0.3618, 0.2647, 0.0469], ["O", 0.8909, 0.4627, 0.4822], ["Sm", 0.7857, 0.9297, 0.7872], ["O", 0.092, 0.555, 0.4811], ["O", 0.4944, 0.11, 0.2839], ["Sm", 0.1281, 0.623, 0.1011], ["Al", 0.4243, 0.5117, 0.0799], ["Al", 0.8378, 0.235, 0.3032], ["O", 0.284, 0.0184, 0.2071], ["Al", 0.8964, 0.1078, 0.5654], ["Al", 0.3374, 0.669, 0.2687], ["O", 0.1222, 0.4149, 0.1045], ["O", 0.1953, 0.0043, 0.6383], ["O", 0.8117, 0.4405, 0.926], ["O", 0.9943, 0.8543, 0.5353], ["Al", 0.166, 0.7194, 0.8372], ["O", 0.0427, 0.0152, 0.0763], ["O", 0.0831, 0.9584, 0.3269], ["Al", 0.2176, 0.0487, 0.8183], ["Al", 0.2232, 0.4966, 0.4526], ["O", 0.1999, 0.5679, 0.8762], ["O", 0.9045, 0.0982, 0.2803], ["O", 0.4476, 0.6217, 0.6453], ["Al", 0.6777, 0.9507, 0.5468], ["Al", 0.0448, 0.1087, 0.3353], ["O", 0.4104, 0.9094, 0.6134], ["Al", 0.2143, 0.8984, 0.293], ["O", 0.8445, 0.2423, 0.6163], ["O", 0.7351, 0.9373, 0.1631], ["Al", 0.9178, 0.5292, 0.8493], ["O", 0.3024, 0.8812, 0.4158], ["O", 0.2234, 0.7598, 0.2301], ["O", 0.3468, 0.2766, 0.2105], ["O", 0.241, 0.0133, 0.9791], ["Sm", 0.5577, 0.9301, 0.2408], ["Al", 0.0094, 0.4558, 0.3792], ["O", 0.5419, 0.8093, 0.8189], ["O", 0.5531, 0.4572, 0.1335], ["O", 0.4884, 0.3134, 0.7001], ["Sm", 0.8593, 0.092, 0.0693], ["O", 0.1402, 0.1795, 0.2395], ["Al", 0.1899, 0.3272, 0.2116], ["Al", 0.3881, 0.0094, 0.9868], ["O", 0.4787, 0.7315, 0.2739], ["O", 0.6643, 0.2934, 0.8476], ["O", 0.597, 0.6243, 0.4863], ["O", 0.9322, 0.0188, 0.6881], ["O", 0.7671, 0.2515, 0.1653], ["Al", 0.0428, 0.9079, 0.9649], ["O", 0.9023, 0.7721, 0.1758], ["Al", 0.4138, 0.8685, 0.7608], ["Al", 0.8019, 0.8273, 0.0786], ["O", 0.4786, 0.9006, 0.0425], ["Al", 0.0568, 0.9129, 0.6705], ["O", 0.9927, 0.4141, 0.7815], ["Al", 0.7872, 0.3582, 0.5277], ["O", 0.2797, 0.4002, 0.5586], ["O", 0.9611, 0.2507, 0.9839], ["O", 0.4525, 0.1519, 0.0048], ["O", 0.3049, 0.1223, 0.4511], ["Sm", 0.85, 0.2666, 0.8202], ["O", 0.7757, 0.5528, 0.1838], ["O", 0.4763, 0.6389, 0.9975], ["Sm", 0.4508, 0.7569, 0.4902], ["O", 0.0781, 0.756, 0.7184], ["O", 0.5912, 0.8988, 0.4321], ["O", 0.2192, 0.2256, 0.0365], ["O", 0.1171, 0.7767, 0.9718], ["Sm", 0.6658, 0.645, 0.6675], ["O", 0.5868, 0.5259, 0.8188], ["O", 0.0899, 0.9615, 0.8254], ["Al", 0.347, 0.1344, 0.2971], ["O", 0.9827, 0.5649, 0.9829], ["O", 0.8406, 0.6956, 0.3937], ["Al", 0.3033, 0.9807, 0.5311], ["O", 0.3157, 0.5582, 0.1669], ["O", 0.3836, 0.0088, 0.824], ["O", 0.6832, 0.4295, 0.6191], ["Sm", 0.4699, 0.4472, 0.5418], ["O", 0.198, 0.2008, 0.7794], ["Sm", 0.3879, 0.5779, 0.8225], ["Sm", 0.5594, 0.1391, 0.8061], ["O", 0.0258, 0.1488, 0.4847]]}, "run_times": ["r²SCAN and HSE06 on the channel's crystal in our DFT code (4 atoms): 11 s on 16 vCPUs (Intel Xeon).", "melt, quench and vibrations of the glass with PET-MAD, 6 runs (110 atoms): 822 to 924 s each on 4 vCPUs (Intel Xeon).", "r²SCAN relaxation of the glass in our DFT code, 6 runs (110 atoms): 108 to 467 s each on 16 vCPUs (AMD EPYC, Intel Xeon).", "levels of the glass in our DFT code, once with HSE06 and twice with dielectric-dependent PBE0, 6 runs (110 atoms): 284 to 416 s each on 16 vCPUs (Intel Xeon).", "melt and quench of the insulator on the channel with PET-MAD, 10 runs (297 atoms): 1,193 to 1,898 s each on 16 vCPUs (AMD EPYC).", "r²SCAN relaxation of the stack in our DFT code, 10 runs (387 atoms): 485 to 856 s each on 16 vCPUs (AMD EPYC, Intel Xeon)."]}